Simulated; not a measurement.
{"formula": "SI2O6", "space_group": "C2/c", "property": "point defect", "of": {"defect": "F on O's site", "site": ["O", "8f", 0.2159, 0.4902, 0.1417]}, "method": {"name": "r²SCAN+rVV10 supercell at one k-point, searched from several starting structures in PBEsol, corrected for its size, and set against HSE06's band edges", "program": "VASP 6.6.1, with our DFT code for the band edges and the permittivity, and pydefect 0.10.1 for the correction"}, "notes": ["Charges from +1 to −3 were calculated, in a supercell of 54 atoms whose images lie 9.8 Å apart. There, at one mean-value k-point, away from Γ, VASP relaxed 22 defect structures with PBEsol, and then, with r²SCAN+rVV10, the best at each charge that the defect held. A relaxation stops, often at its first step in the second functional, once it is predicted to gain under 4 meV more in the first or 8 meV in the second, and that gain is counted. One that runs out of steps may have up to 50 meV left. The size correction (after Kumagai and Oba) uses a static permittivity of 4 to 47 by axis. Of three sites it is on the one that is lowest at a charge of +1, by 0.32 and 0.36 eV in PBEsol. Its other charges were started only there, and on another site its levels may differ.", "Only the nearest neighbours are listed, so longer bonds may be left out.", "The remaining notes are on the crystal's structure and ground state.", "The gap in r²SCAN+rVV10 is typically 20 to 30% too narrow, by our tests."], "caution": "Some of these results are doubtful; see the notes after them.", "structure": {"cell": {"a": 15.198, "b": 4.681, "c": 9.826, "beta": 125.14}, "sites": [["S", "4e", 0, 0.1852, 0.25], ["I", "8f", 0.1635, 0.2898, 0.7531], ["O", "8f", 0.0215, 0.3615, 0.1471], ["O", "8f", 0.0947, 0.0025, 0.3686], ["O", "8f", 0.2159, 0.4902, 0.1417]], "relaxed_in": "r²SCAN+rVV10", "starting_structure": "a calculated one from the Materials Project"}, "values": {"stable_charges": null, "transition_levels": null, "formation_energy_with_fermi_level_at_valence_band_top_eV": null, "formation_energy_with_fermi_level_in_mid_gap_eV": null}, "ground_state": {"method": "r²SCAN+rVV10", "program": "our DFT code", "energy_above_hull_meV_per_atom": 0, "magnetic_order": "none"}, "notes_on_the_results": {"notes": ["The band edges are HSE06's, by our DFT code, 3.1 eV apart. Aligned by the mean electrostatic potential, HSE06's valence-band top lies 0.58 eV below r²SCAN+rVV10's, and its conduction-band bottom 0.30 eV above r²SCAN+rVV10's, whose gap is 2.21 eV with the supercell's settings. These values leave out spin–orbit coupling, which narrows the ground state's gap by 0.10 eV. Unless it is said below, a deep level stays put while those edges move, so its depth changes by that edge's shift.", "The defect's levels aren't settled, since at a charge of −3 the whole cell rearranged. Started from the same rearrangement, the perfect supercell gains nothing that matters in PBEsol, so the rearrangement is the defect's own, and reaches too far for this cell.", "The study goes on without counting those runs of the defect, so none of the numbers below is settled. As the Fermi level rises through the gap, the defect's charge goes from +1 to −1, then −2. (+1/−1) lies 1.51 eV above the valence-band top and 1.58 eV below the conduction-band bottom. It takes more than one electron at once (negative U), and there the charge 0 lies 0.10 eV higher. (−1/−2) lies 2.74 eV above the valence-band top and 0.34 eV below the conduction-band bottom. A missing state could only deepen the donor level.", "At a charge of +1, it has 2 I at 2.17 Å, where O had 2 I at 1.98 Å. At a charge of −1, it has 1 I at 2.07 Å, where O had 2 I at 1.98 Å (of which 1 I is now 2.92 Å away), and lies 1.4 Å off the site, and one I atom has moved 0.7 Å towards the defect's site. At a charge of −2, with one unpaired electron and 74% of the atoms' spin on two I, it has 1 I at 2.08 Å, where O had 2 I at 1.98 Å (of which 1 I is now 3.00 Å away), and lies 1.4 Å off the site.", "Formation energy, not settled: 0.98 eV with the Fermi level in mid-gap (−0.49 eV at the valence-band top and −0.90 eV at the conduction-band bottom), with chemical potentials, counted from the elements at 0 K, of −2.03 eV for F and −0.38 eV for O, in equilibrium with solid S₂I₂O₁₁ from the Materials Project, solid IF₅ from the Materials Project and solid S₄I₂O₁₅ from the Materials Project. By these energies the crystal can't form from I₂ and O₂ at 1000 K and 1 bar (−1.06 eV for I and −1.10 eV for O), so the growth that needs the least of those gases is taken, whether or not it is the best. Where the energy is below zero, the defect would form until it had moved the Fermi level.", "At a charge of 0 the defect can capture a hole from the valence-band top, which frees 1.61 eV. Its luminescence isn't settled, since its levels aren't, so these numbers are only for information. The atoms then move, by 6.1 amu^½ Å in mass-weighted distance, and give 1.36 eV to phonons, so the emission peaks at 0.25 eV. Of that relaxation, 0.31 eV is the correction for the cell's size, mostly for the ions' polarisation beyond it. The motion and its forces are only those within the cell. By the forces that set off that motion, the phonons' mean energy is 32 meV, and so the Huang–Rhys factor is 42. That makes the band 0.49 eV wide at half its height in the cold, and 0.66 eV at 300 K. The two states' parabolas cross 0.01 eV up, which is the classical barrier to capture without light. Any error in HSE06's gap passes into these energies. This capture is at the level (+1/0), 1.61 eV above the valence-band top and 1.47 eV below the conduction-band bottom. That isn't among the levels above, since the state at a charge of 0 misses being stable by 0.10 eV where it comes nearest. In that state, with one unpaired electron and 59% of the atoms' spin on one I, it has 1 I at 2.02 Å, where O had 2 I at 1.98 Å (of which 1 I is now 2.61 Å away), and lies 0.7 Å off the site.", "At a charge of −3 at least one starting structure didn't settle, or rearranged the whole cell, and is left out.", "These further numbers aren't settled. Another state at a charge of −3 isn't counted, since the whole cell rearranged. If it is counted, then by r²SCAN+rVV10's own states, at +1, 0, −1, −2 and −3, (−1/−3) lies 0.85 eV below the conduction-band bottom."], "on_the_method": {"known_error": "Twenty donors' levels were 0.15 eV from measured ones on average, but the seven deeper than 0.1 eV were 0.4 off and the worst 1.4; formation energies were 0.5 eV off for Schottky and Frenkel pairs, nearly all in halides, and a like calculation of neutral oxygen vacancies was 0.8 eV off."}}, "run_times": {"this_property": ["Our DFT code, r²SCAN single point (18 atoms, 40 k-points): 10 s on 4 vCPUs (AMD EPYC).", "Our DFT code, r²SCAN single point (18 atoms, 135 k-points): 12 s on 16 vCPUs (AMD EPYC).", "Our DFT code, r²SCAN single point with band energies (18 atoms, 40 k-points, bands at 86 k-points): 11 s on 16 vCPUs (AMD EPYC).", "Our DFT code, r²SCAN single point with band energies, 2 runs (18 atoms, 40 k-points): 13 s (bands at 18 k-points) and 17 s (bands at 26 k-points) on 4 vCPUs (AMD EPYC).", "Our DFT code, HSE06 single point with band energies (18 atoms, 45 k-points, bands at 5 k-points): 2.6 min on 16 vCPUs (AMD EPYC).", "Our DFT code, r²SCAN single point with band energies (18 atoms, 81 k-points, bands at 4 k-points): 16 s on 4 vCPUs (AMD EPYC).", "Our DFT code, r²SCAN DFPT Γ-point phonons, permittivity and Born charges with their ground state (18 atoms, 60 k-points, further k-points of its own for the field's response): 72 s on 16 vCPUs (AMD EPYC).", "Our DFT code, r²SCAN DFPT Γ-point phonons with their ground state (18 atoms, 225 k-points): 93 s on 16 vCPUs (AMD EPYC).", "pydefect, finite-size charge corrections, 26 runs: 2 to 4 s each on 4 vCPUs (Intel Xeon), summing to 66 s.", "Its runs, timed or not, include those on the perfect crystal, and any on an element, but not those behind its hull of competing phases."]}}